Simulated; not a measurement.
{"film": "amorphous In–Ga–Zn oxide (In:Ga:Zn = 2:2:1)", "defect": "none", "method": "Plane-wave PAW DFT in VASP 6.6.1, with the potentials In_d, Ga_d_GW, Zn, O and H, at 450 eV, in a periodic amorphous cell of about 72 metal atoms, made self-consistent at the one k-point (¼, ¼, ¼). Each run begins with a rough one in PBEsol, which in a charged cell gives a BRMIX warning, as it starts from neutral atoms. Every run is a single point at a structure that r²SCAN relaxed in our DFT code, in a cell that a learned potential had quenched. r²SCAN and LAK are meta-GGAs, and HSE06 is a screened hybrid. A quadrupole coupling, as NMR sees it, is C_Q = eQV_zz/h, where V_zz is the largest principal value in size of the electric field gradient at the nucleus, with the atoms at rest and no spin. η is that tensor's asymmetry, from 0 to 1, and near 1 the sign of C_Q means little. Q is 2.85783 for ²H, −25.58 for ¹⁷O, 772 for ¹¹⁵In, 107 for ⁷¹Ga and 122 for ⁶⁷Zn, in mb (Pyykkö, Mol. Phys. 116, 1328, 2018), the last good to 8%. The cores are frozen, so their polarisation is left out. Semicore r²SCAN frees the s and p shells under the metals' d shells, with their _sv_GW potentials at 520 eV. In, Ga and Zn count as bonded to O within 2.65, 2.35 and 2.5 Å, and to H within 2.45, 2.2 and 2.25, and H to O within 1.3.", "film's_making": "The film is modelled by 8 cubic, periodic and stoichiometric cells of 168 atoms, with no surface and no hydrogen of their own. A learned potential cooled each from a melt, at 10 K/ps from 1,900 to 700 K, at no pressure. r²SCAN relaxed the cells to zero pressure, though a cube keeps a shear stress of about 1 GPa, and aged them: it put a vacancy (neutral, and +2) or a proton at each O, or a hydride beside each metal atom, relaxed, undid that and relaxed again, and kept any form that was over 0.04 eV lower with no O–O or metal–metal bond. A wider search can still find lower ones. A sputtered or ALD film isn't made so, and its structure may differ.", "known_errors": "Against PySCF's r²SCAN with all electrons in 11 small molecules, the gradients at In, Ga and Zn were on average 10 to 12% too small with the usual potentials, and 2 to 4% with semicore ones, which free the next s and p shells. With either they were about 4% too small at O, and 3% too large at H. In four cells of amorphous InGaZnO₄, semicore potentials raised In's by 10%, Ga's by 9% and Zn's by 4%. No value here is corrected for that. In five defects' cells with the usual potentials, a cutoff of 600 eV or four k-points moved an element's in r²SCAN by under 1% on average. No larger cell was tried, and no second code has repeated a film.", "lab_check": "Against seven measured couplings of Zn, Ga and O in crystalline oxides and hydroxides, r²SCAN's median miss was 20%, which misses our bar of 15%, LAK's 20% and HSE06's 18%. r²SCAN's were 20 to 26% too small at three Ga, 43% at the one Zn, and up to 17% too large at three O. With semicore potentials, which we tried afterwards, its median miss was 18%. We found none at In or H, or in a film.", "series": "Quadrupole couplings: perfect cells of amorphous In–Ga–Zn oxide (In:Ga:Zn = 2:2:1)", "cell": {"name": "cell 7", "atoms": "In28 Ga28 Zn14 O98", "side_Å": 12.85, "film's_density_g/cm³": 5.88}, "¹¹⁵In": {"columns": "the atom (and its neighbours), its shortest and longest bonds in Å, C_Q in MHz in r²SCAN, LAK, HSE06 and semicore r²SCAN, and η in r²SCAN", "rows": ["0 (6 O) 2.17 2.22 -56 -54 -59 67 0.85", "1 (6 O) 2.10 2.55 -149 -148 -157 -163 0.93", "2 (6 O) 2.07 2.25 -142 -141 -151 -148 0.47", "3 (6 O) 2.12 2.34 163 163 172 167 0.29", "4 (5 O) 1.97 2.65 -356 -352 -380 -378 0.64", "5 (6 O) 2.15 2.36 101 99 106 107 0.63", "6 (6 O) 2.14 2.37 -134 -131 -141 -149 0.63", "7 (6 O) 2.08 2.28 -206 -204 -217 -219 0.51", "8 (5 O) 2.05 2.30 -384 -381 -409 -419 0.10", "9 (6 O) 2.12 2.34 123 122 131 138 0.57", "10 (5 O) 2.04 2.19 -297 -296 -312 323 0.96", "11 (6 O) 2.06 2.36 -282 -281 -297 -300 0.91", "12 (6 O) 2.07 2.48 -170 -169 -178 -186 0.94", "13 (6 O) 2.10 2.27 -199 -197 -210 -213 0.49", "14 (6 O) 2.06 2.60 236 233 246 258 0.55", "15 (5 O) 2.05 2.43 256 255 272 265 0.76", "16 (5 O) 2.09 2.27 328 323 345 369 0.64", "17 (6 O) 2.11 2.34 146 146 154 168 0.49", "18 (6 O) 2.01 2.57 -378 -375 -398 -404 0.52", "19 (4 O) 2.05 2.20 300 297 317 324 0.49", "20 (5 O) 2.00 2.29 -403 -400 -427 -422 0.35", "21 (6 O) 2.11 2.29 -186 -184 -195 -207 0.66", "22 (5 O) 1.98 2.29 -229 -228 -243 -234 0.46", "23 (6 O) 2.13 2.27 166 164 175 184 0.60", "24 (6 O) 2.15 2.48 -178 -176 -187 194 0.97", "25 (5 O) 2.01 2.32 -247 -245 -260 -266 0.92", "26 (5 O) 2.09 2.27 -151 -148 -158 162 0.84", "27 (6 O) 2.09 2.44 -240 -238 -253 -263 0.69"], "mean_size_of_C_Q_MHz": {"all": {"r²SCAN": 222, "LAK": 220, "HSE06": 234, "semicore r²SCAN": 239}, "the 9 with 5 O": {"r²SCAN": 295, "LAK": 292, "HSE06": 312, "semicore r²SCAN": 315}, "the 18 with 6 O": {"r²SCAN": 181, "LAK": 179, "HSE06": 190, "semicore r²SCAN": 196}}}, "⁷¹Ga": {"columns": "the atom (and its neighbours), its shortest and longest bonds in Å, C_Q in MHz in r²SCAN, LAK, HSE06 and semicore r²SCAN, and η in r²SCAN", "rows": ["28 (4 O) 1.84 1.95 18.0 18.1 18.6 19.9 0.84", "29 (5 O) 1.84 2.05 -7.7 -7.7 -8.1 -8.3 0.36", "30 (5 O) 1.84 2.16 13.7 13.8 14.0 14.2 0.43", "31 (4 O) 1.80 1.89 -14.6 -14.7 -15.3 -15.1 0.18", "32 (4 O) 1.82 1.92 -25.6 -25.7 -27.0 -28.0 0.18", "33 (4 O) 1.82 1.87 9.6 9.7 10.1 10.9 0.95", "34 (5 O) 1.82 2.07 -16.5 -16.7 -17.0 -17.7 0.68", "35 (4 O) 1.78 1.90 -19.9 -20.0 -20.9 -21.4 0.09", "36 (4 O) 1.82 1.89 -9.9 -9.9 -10.1 -10.4 0.61", "37 (5 O) 1.85 2.03 14.6 14.7 15.2 15.3 0.45", "38 (4 O) 1.79 1.99 30.6 30.9 31.7 32.7 0.71", "39 (4 O) 1.85 1.90 11.0 11.3 11.3 11.9 0.69", "40 (5 O) 1.82 2.10 13.4 13.5 13.9 14.3 0.81", "41 (5 O) 1.87 2.09 -21.3 -21.5 -22.1 -22.9 0.44", "42 (4 O) 1.84 1.92 -16.6 -16.7 -17.5 -18.6 0.80", "43 (4 O) 1.85 1.89 25.1 25.1 25.9 27.9 0.39", "44 (4 O) 1.83 1.94 20.0 20.0 20.6 22.1 0.52", "45 (5 O) 1.82 2.23 -28.0 -28.3 -29.4 -30.9 0.23", "46 (5 O) 1.82 2.08 -13.3 -13.4 -14.0 -14.9 0.15", "47 (4 O) 1.82 1.88 16.4 16.3 16.9 17.9 0.79", "48 (4 O) 1.84 1.87 -11.8 -11.8 -12.3 -13.3 0.84", "49 (4 O) 1.80 1.88 -17.8 -17.9 -18.6 -19.5 0.60", "50 (4 O) 1.82 1.89 15.8 15.9 16.3 17.1 0.49", "51 (6 O) 1.95 2.05 -5.1 -5.2 -5.2 5.8 0.95", "52 (4 O) 1.83 1.92 25.6 25.7 26.4 28.0 0.53", "53 (4 O) 1.85 1.90 13.6 13.8 14.1 14.3 0.32", "54 (5 O) 1.88 2.02 7.6 7.7 7.9 8.7 0.78", "55 (4 O) 1.83 1.87 -7.8 -7.8 -7.9 -8.7 0.67"], "mean_size_of_C_Q_MHz": {"all": {"r²SCAN": 16.1, "LAK": 16.2, "HSE06": 16.7, "semicore r²SCAN": 17.5}, "the 18 with 4 O": {"r²SCAN": 17.2, "LAK": 17.3, "HSE06": 17.9, "semicore r²SCAN": 18.8}, "the 9 with 5 O": {"r²SCAN": 15.1, "LAK": 15.2, "HSE06": 15.7, "semicore r²SCAN": 16.4}}}, "⁶⁷Zn": {"columns": "the atom (and its neighbours), its shortest and longest bonds in Å, C_Q in MHz in r²SCAN, LAK, HSE06 and semicore r²SCAN, and η in r²SCAN", "rows": ["56 (3 O) 1.90 2.00 39.3 40.1 39.9 41.6 0.65", "57 (4 O) 1.99 2.05 13.0 13.2 13.1 12.9 0.89", "58 (4 O) 1.95 2.01 -11.8 -12.0 -12.1 -13.6 0.91", "59 (4 O) 1.92 2.06 16.0 16.2 16.4 15.7 0.72", "60 (5 O) 1.89 2.37 -25.7 -26.1 -26.9 -26.7 0.99", "61 (4 O) 1.95 2.02 -11.2 -11.4 -11.6 -11.4 0.78", "62 (4 O) 1.93 2.09 -18.6 -19.0 -19.4 -19.3 0.64", "63 (4 O) 1.93 2.15 23.2 23.8 23.7 23.6 0.60", "64 (4 O) 1.92 2.01 -19.8 -20.0 -20.6 -21.1 0.94", "65 (4 O) 1.93 2.08 16.2 16.5 16.6 16.5 0.22", "66 (4 O) 1.87 2.12 27.9 28.2 28.9 29.1 0.74", "67 (4 O) 1.92 2.05 -21.5 -21.7 -22.6 -22.4 0.95", "68 (5 O) 1.94 2.08 19.8 20.1 20.0 19.6 0.58", "69 (4 O) 1.88 2.06 23.6 23.9 24.4 23.8 0.84"], "mean_size_of_C_Q_MHz": {"all": {"r²SCAN": 20.5, "LAK": 20.9, "HSE06": 21.1, "semicore r²SCAN": 21.2}, "the 11 with 4 O": {"r²SCAN": 18.4, "LAK": 18.7, "HSE06": 19.0, "semicore r²SCAN": 19.0}}}, "¹⁷O": {"columns": "the atom (and its neighbours), its shortest and longest bonds in Å, C_Q in MHz in r²SCAN, LAK, HSE06 and semicore r²SCAN, and η in r²SCAN", "rows": ["70 (Ga3) 1.82 2.16 4.76 4.47 4.93 4.78 0.76", "71 (In2Ga2) 1.86 2.23 -2.37 -2.26 -2.43 -2.37 0.63", "72 (In3Zn) 2.00 2.22 -1.82 -1.70 -1.95 -1.82 0.29", "73 (In3Ga) 1.84 2.34 -2.38 -2.24 -2.46 -2.40 0.88", "74 (InGaZn2) 1.87 2.36 2.07 1.92 2.18 2.09 0.65", "75 (Ga3) 1.85 1.99 5.71 5.34 5.92 5.73 0.43", "76 (In4) 2.09 2.39 -1.08 -1.04 -1.14 -1.06 0.23", "77 (InGa2) 1.88 2.12 5.27 4.95 5.45 5.27 0.16", "78 (In2Ga) 1.82 2.29 -3.92 -3.66 -4.13 -3.92 0.60", "79 (In2Ga) 1.78 2.17 4.69 4.35 4.92 4.69 0.66", "80 (InGaZn) 1.80 2.15 4.77 4.45 4.97 4.77 0.94", "81 (InGa2Zn) 1.89 2.24 1.65 1.62 1.72 1.66 0.36", "82 (GaZn2) 1.83 1.93 4.72 4.47 4.84 4.73 0.22", "83 (InGaZn2) 1.90 2.22 1.21 1.13 1.24 1.22 0.56", "84 (InGa2) 1.88 2.08 3.34 2.99 3.57 3.35 0.16", "85 (In4) 2.11 2.28 2.02 1.96 2.06 2.01 0.94", "86 (InGa2Zn) 1.92 2.48 -2.36 -2.27 -2.48 -2.38 0.78", "87 (InGa2) 1.84 2.17 5.34 4.95 5.58 5.35 0.03", "88 (In4) 2.07 2.32 1.41 1.21 1.57 1.40 0.82", "89 (Ga3) 1.87 1.95 6.46 6.09 6.66 6.48 0.37", "90 (InGa2) 1.82 2.34 -4.83 -4.66 -4.91 -4.83 0.65", "91 (GaZn2) 1.82 1.94 4.63 4.27 4.81 4.63 0.73", "92 (InGa2Zn) 1.82 2.25 3.85 3.69 3.89 3.84 0.69", "93 (In2Ga) 1.86 2.13 5.83 5.42 6.11 5.84 0.29", "94 (In2Ga) 1.86 2.20 5.05 4.66 5.30 5.06 0.62", "95 (Ga2Zn2) 1.87 2.12 -3.18 -3.09 -3.28 -3.21 0.97", "96 (In3Zn) 1.97 2.30 -2.71 -2.50 -2.93 -2.70 0.10", "97 (InGa2) 1.85 2.28 5.96 5.61 6.15 5.98 0.30", "98 (In3) 2.06 2.11 4.28 3.95 4.53 4.26 0.21", "99 (In2GaZn) 1.84 2.60 -4.26 -4.10 -4.39 -4.26 0.96", "100 (In2Ga) 1.85 2.17 4.32 4.02 4.53 4.32 0.66", "101 (In3Zn) 1.98 2.19 -2.05 -1.97 -2.10 -2.03 0.45", "102 (InGaZn) 1.84 2.20 -3.26 -2.99 -3.39 -3.27 0.78", "103 (GaZn2) 1.85 2.00 3.38 3.09 3.53 3.38 0.56", "104 (InGa2Zn) 1.88 2.29 -2.88 -2.81 -2.97 -2.90 0.45", "105 (In3Ga) 1.96 2.22 1.95 1.86 2.02 1.94 0.96", "106 (InGa2) 1.85 2.15 5.19 4.88 5.39 5.20 0.84", "107 (InGa2) 1.85 2.11 4.58 4.20 4.84 4.59 0.52", "108 (InGa2) 1.87 2.14 5.12 4.79 5.28 5.12 0.21", "109 (In4) 2.08 2.19 1.29 1.19 1.43 1.29 0.57", "110 (In2Zn) 1.95 2.15 6.25 5.76 6.53 6.25 0.45", "111 (In2Ga) 1.85 2.16 4.20 3.81 4.47 4.20 0.48", "112 (In3Zn) 2.15 2.23 2.15 2.04 2.25 2.14 0.76", "113 (Ga2Zn) 1.87 1.95 3.67 3.42 3.86 3.68 0.54", "114 (In2GaZn) 1.92 2.26 1.85 1.67 1.89 1.83 0.49", "115 (In2Ga) 1.82 2.15 4.17 3.81 4.42 4.17 0.93", "116 (In2Ga) 1.95 2.27 3.37 3.16 3.53 3.38 0.45", "117 (Ga2Zn) 1.79 2.02 5.34 5.06 5.48 5.35 0.44", "118 (In3Zn) 2.02 2.28 -2.10 -1.91 -2.24 -2.08 0.61", "119 (InGaZn) 1.85 2.01 4.93 4.54 5.16 4.94 0.34", "120 (InGa2) 1.82 2.25 4.44 4.16 4.65 4.47 0.77", "121 (InGa2) 1.83 2.12 4.55 4.29 4.74 4.56 0.30", "122 (InGaZn2) 1.96 2.11 -1.58 -1.54 -1.59 -1.58 0.82", "123 (In2GaZn) 1.85 2.42 2.38 2.30 -2.40 2.36 0.97", "124 (Ga3) 1.85 1.99 4.27 3.88 4.51 4.28 0.36", "125 (InGa2Zn) 1.88 2.10 3.96 3.82 4.04 3.96 0.79", "126 (In2GaZn) 2.02 2.20 2.89 2.73 3.02 2.90 0.84", "127 (In2Zn) 1.88 2.15 3.76 3.44 3.98 3.76 0.20", "128 (In2Zn) 1.91 2.14 3.08 2.88 3.26 3.07 0.52", "129 (In2Zn) 1.93 2.18 4.27 3.89 4.52 4.26 0.33", "130 (InGa2) 1.83 2.11 5.92 5.50 6.18 5.93 0.18", "131 (Ga2Zn) 1.84 1.95 5.99 5.61 6.18 6.01 0.43", "132 (In2GaZn) 1.92 2.37 3.53 3.34 3.71 3.55 0.86", "133 (InGaZn) 1.82 2.05 4.72 4.44 4.90 4.72 0.47", "134 (InGa2Zn) 1.85 2.37 3.46 3.30 3.62 3.47 0.95", "135 (InGa2Zn) 1.88 2.55 2.94 2.70 3.12 2.95 0.41", "136 (In2Ga) 1.91 2.10 5.05 4.66 5.33 5.06 0.69", "137 (InGaZn) 1.86 2.12 4.05 3.75 4.23 4.06 0.58", "138 (Ga2Zn) 1.80 1.92 4.96 4.72 5.08 4.98 0.61", "139 (In2Ga2) 1.95 2.29 3.59 3.24 3.83 3.59 0.41", "140 (In2GaZn) 1.91 2.17 1.21 1.11 1.35 1.22 0.79", "141 (In2Ga2) 1.85 2.57 -4.27 -4.09 -4.41 -4.29 0.53", "142 (InGaZn) 1.83 2.07 4.32 4.09 4.49 4.32 0.32", "143 (In2GaZn) 1.92 2.27 2.00 1.88 2.11 1.99 0.16", "144 (In4) 2.10 2.65 3.36 3.15 3.56 3.34 0.56", "145 (In3Ga) 1.85 2.44 2.48 2.33 2.60 2.48 0.68", "146 (Ga2Zn) 1.82 1.94 3.80 3.56 4.00 3.82 0.96", "147 (Ga3) 1.84 2.07 3.25 3.02 3.39 3.25 0.47", "148 (Ga3) 1.88 1.95 6.27 5.98 6.41 6.27 0.33", "149 (In2Ga) 1.85 2.14 6.24 5.78 6.49 6.24 0.21", "150 (In2Ga) 1.82 2.17 4.58 4.26 4.77 4.58 0.72", "151 (InZn2) 1.90 2.09 5.22 4.86 5.41 5.22 0.76", "152 (In3Zn) 1.96 2.36 -3.19 -2.98 -3.38 -3.18 0.17", "153 (In3Ga) 1.89 2.32 -2.90 -2.75 -3.00 -2.90 0.89", "154 (In3Zn) 2.00 2.37 -1.50 -1.49 -1.49 -1.49 0.26", "155 (In3Ga) 1.88 2.43 -3.22 -3.12 -3.30 -3.21 0.61", "156 (In2Ga) 1.84 2.13 5.99 5.53 6.26 5.99 0.33", "157 (In3Ga) 1.94 2.34 -2.69 -2.50 -2.86 -2.67 0.79", "158 (In4) 2.13 2.34 -2.68 -2.51 -2.82 -2.65 0.50", "159 (Ga2Zn) 1.82 1.99 5.09 4.76 5.28 5.10 0.33", "160 (In2Ga) 1.87 2.17 5.54 5.09 5.80 5.54 0.57", "161 (InGaZn2) 1.87 2.22 4.71 4.45 4.89 4.71 0.66", "162 (InGa2) 1.83 2.14 -5.05 -4.77 -5.24 -5.07 0.96", "163 (InGa2) 1.88 2.11 4.57 4.28 4.73 4.57 0.20", "164 (InZn2) 1.87 2.10 4.89 4.52 5.08 4.89 0.38", "165 (In3Ga) 1.95 2.48 3.45 3.27 3.57 3.43 0.53", "166 (Ga3) 1.84 1.98 4.74 4.46 4.91 4.76 0.65", "167 (In2Ga2) 2.09 2.25 3.02 2.85 3.15 3.02 0.21"], "mean_size_of_C_Q_MHz": {"all": {"r²SCAN": 3.81, "LAK": 3.57, "HSE06": 3.97, "semicore r²SCAN": 3.82}, "the 55 with 3 metals": {"r²SCAN": 4.76, "LAK": 4.44, "HSE06": 4.96, "semicore r²SCAN": 4.77}, "the 43 with 4 metals": {"r²SCAN": 2.6, "LAK": 2.46, "HSE06": 2.71, "semicore r²SCAN": 2.59}}}, "run_times": ["r²SCAN ground state, with core levels and field gradients, in VASP (168 atoms): 848 s on 16 vCPUs (AMD EPYC).", "LAK ground state, with core levels and field gradients, in VASP (168 atoms): 892 s on 16 vCPUs (AMD EPYC).", "HSE06 ground state, with core levels and field gradients, in VASP (168 atoms): 2,959 s on 16 vCPUs (Intel Xeon).", "semicore r²SCAN ground state, with core levels and field gradients, in VASP (168 atoms): 2,083 s on 16 vCPUs (Intel Xeon)."]}